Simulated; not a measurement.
{"formula": "In2Te3", "space_group": "I4_1md", "property": "point defect", "of": {"defect": "interstitial H"}, "method": {"name": "r²SCAN+rVV10 supercell at one k-point, searched from several starting structures in PBEsol, corrected for its size, and set against HSE06's band edges", "program": "VASP 6.6.1, with our DFT code for the band edges and the permittivity, and pydefect 0.10.1 for the correction", "known_error": "Hydrogen's levels were 0.07 eV from measured ones on average in eight semiconductors; formation energies were 0.5 eV off for Schottky and Frenkel pairs, nearly all in halides, and a like calculation of neutral oxygen vacancies was 0.8 eV off."}, "notes": ["Charges from +1 to −1 were calculated, in a supercell of 50 atoms whose images lie 12.4 Å apart. There, at one mean-value k-point, away from Γ, VASP relaxed 13 defect structures with PBEsol, and then, with r²SCAN+rVV10, the best at each charge that the defect held. A relaxation stops, often at its first step in the second functional, once it is predicted to gain under 4 meV more in the first or 8 meV in the second, and that gain is counted. One that runs out of steps may have up to 50 meV left. The size correction (after Kumagai and Oba) uses a static permittivity of 8.1 to 9.8 by axis.", "H₂ is taken as no richer than at 1000 K and 1 bar, and all else is at 0 K.", "Only its likeliest places were calculated, so a lower one may have been missed. Only the nearest neighbours are listed, so longer bonds may be left out.", "The remaining notes are on the crystal's structure and ground state.", "The gap in r²SCAN+rVV10 is typically 20 to 30% too narrow, by our tests.", "With spin–orbit coupling a gap in r²SCAN+rVV10 is usually too narrow, so it needn't be nearer the real one than the gap without."], "caution": "Some of these results are doubtful; see the notes after them.", "values": {"host_band_gap_eV": 1.92, "stable_charges": [1, -1], "transition_levels": [{"charges": "+1/-1", "above_valence_band_eV": 1.04, "below_conduction_band_eV": 0.87}], "formation_energy_with_fermi_level_at_valence_band_top_eV": {"+1": 0.71, "-1": 2.79}, "formation_energy_with_fermi_level_in_mid_gap_eV": 1.67, "growth_for_these_energies": {"favours_the_defect": "most", "chemical_potentials_from_elements_at_0_K_eV": {"H": -0.71}, "in_equilibrium_with": ["H₂ gas at 1000 K and 1 bar"]}}, "structure": {"cell": {"a": 8.071, "c": 12.424}, "sites": [["In", "8b", 0, 0.2342, 0], ["Te", "4a", 0, 0, 0.6119], ["Te", "8b", 0, 0.2385, 0.2251]], "relaxed_in": "r²SCAN+rVV10", "starting_structure": "a calculated one from the Alexandria database"}, "ground_state": {"method": "r²SCAN+rVV10", "program": "our DFT code", "energy_above_hull_meV_per_atom": 39, "magnetic_order": "none"}, "notes_on_the_results": {"notes": ["Aligned by the mean electrostatic potential, HSE06's valence-band top lies 0.21 eV below r²SCAN+rVV10's, and its conduction-band bottom 0.22 eV above r²SCAN+rVV10's, whose gap is 1.48 eV with the supercell's settings. These values leave out spin–orbit coupling, which narrows the ground state's gap by 0.21 eV. Unless it is said below, a deep level stays put while those edges move, so its depth changes by that edge's shift.", "The level (+1/−1) takes more than one electron at once (negative U), and there the charge 0 lies 0.15 eV higher with its electron self-trapped (and its self-interaction taken out).", "At a charge of +1, it has 1 Te at 1.68 Å. At a charge of −1, it has 1 In at 1.80 Å, and one Te atom has moved 0.9 Å away from it.", "The following capture's numbers are only for information, and aren't settled, since one of its two states is never stable. At a charge of 0 the defect can capture a hole from the valence-band top, which frees 1.19 eV. The atoms then move, by 8.5 amu^½ Å in mass-weighted distance, and give 0.60 eV to phonons, so the emission peaks at 0.60 eV. Of that relaxation, 0.07 eV is the correction for the cell's size, mostly for the ions' polarisation beyond it. The motion and its forces are only those within the cell. By the forces that set off that motion, the phonons' mean energy is 14 meV, and so the Huang–Rhys factor is 42. That makes the band 0.22 eV wide at half its height in the cold, and 0.42 eV at 300 K. The two states' parabolas cross 0.15 eV up, which is the classical barrier to capture without light. Any error in HSE06's gap passes into these energies. This capture is at the level (+1/0), 1.19 eV above the valence-band top and 0.72 eV below the conduction-band bottom. That isn't among the levels above, since the state at a charge of 0 misses being stable by 0.15 eV where it comes nearest. In that state the electron traps itself. 36% of its orbital is on one In, with 52% in all on four Te nearby. The In's 4 bonds to Te, of 2.77 to 2.90 Å, lengthen by between 0.14 and 0.36 Å.", "At a charge of −1 at least one starting structure didn't settle, or rearranged the whole cell, and is left out.", "With the Fermi level at the valence-band top, the formation energy is 1.90 eV at a charge of 0. By these runs that charge is never stable.", "The remaining notes are on the crystal's structure and ground state.", "The crystal lies 39 meV per atom above another structure of this formula, one from our own calculations in space group Cc."]}, "run_times": {"this_property": ["Our DFT code, r²SCAN single point, 2 runs (10 atoms): 11 s (3×3×3 k-mesh) and 19 s (5×5×5 k-mesh) on 4 vCPUs (AMD EPYC).", "Our DFT code, r²SCAN single point with band energies, 2 runs (10 atoms, 3×3×3 k-mesh): 14 s (bands at 8 k-points) and 30 s (bands at 37 k-points) on 4 vCPUs (AMD EPYC).", "Our DFT code, HSE06 single point with band energies (10 atoms, 3×3×3 k-mesh, bands at 1 k-point): 50 s on 16 vCPUs (AMD EPYC).", "Our DFT code, r²SCAN single point with band energies (10 atoms, 75 k-points, bands at 4 k-points): 13 s on 4 vCPUs (AMD EPYC).", "Our DFT code, r²SCAN DFPT Γ-point phonons, permittivity and Born charges with their ground state (10 atoms, 75 k-points, further k-points of its own for the field's response): 72 s on 16 vCPUs (AMD EPYC).", "pydefect, finite-size charge corrections, 17 runs: 2 to 3 s each on 4 vCPUs (AMD EPYC), summing to 40 s.", "Its runs, timed or not, include those on the perfect crystal, and any on an element, but not those behind its hull of competing phases."]}}